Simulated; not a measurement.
{"formula": "MgZn3O4", "space_group": "Pmn2_1", "property": "electric field gradients and quadrupole couplings", "method": {"name": "r²SCAN", "program": "dft", "known_error": "In our tests on 74 crystals, 83 quadrupole couplings of various elements lay typically 10% from the measured ones, and within 25% four times in five, though small ones can be far off."}, "notes": ["The gradients are for atoms at rest. Vzz is the tensor's principal value of largest size. A coupling is the size of eQVzz/h, for the isotope's tabulated quadrupole moment Q (Stone, IAEA, INDC(NDS)-0833, 2021). A site's number counts its element's sites in the structure's order.", "The remaining notes are on the crystal's structure and ground state.", "The gap of an oxide of Zn, Cd, In or tetravalent Sn in r²SCAN is often half the real one."], "caution": "Some of these results are doubtful; see the notes after them.", "values": {"sites": {"Mg": {"Vzz_1e21_V_per_m2": 0.3, "asymmetry": 0.16, "isotope": "25Mg", "quadrupole_coupling_size_MHz": 1.42, "highest_NQR_line_MHz": 0.425}, "Zn1": {"Vzz_1e21_V_per_m2": -0.67, "asymmetry": 0.97, "isotope": "67Zn", "quadrupole_coupling_size_MHz": 1.98, "highest_NQR_line_MHz": 0.525}, "Zn2": {"Vzz_1e21_V_per_m2": 0.66, "asymmetry": 0.44, "Vzz_axis": "towards a neighbouring O", "isotope": "67Zn", "quadrupole_coupling_size_MHz": 1.94, "highest_NQR_line_MHz": 0.563}, "O1": {"Vzz_1e21_V_per_m2": -3.45, "asymmetry": 0.01, "isotope": "17O", "quadrupole_coupling_size_MHz": 2.14, "highest_NQR_line_MHz": 0.641}, "O2": {"Vzz_1e21_V_per_m2": -3.3, "asymmetry": 0.16, "isotope": "17O", "quadrupole_coupling_size_MHz": 2.04, "highest_NQR_line_MHz": 0.61}, "O3": {"Vzz_1e21_V_per_m2": -3.26, "asymmetry": 0.12, "isotope": "17O", "quadrupole_coupling_size_MHz": 2.02, "highest_NQR_line_MHz": 0.604}}}, "structure": {"cell": {"a": 6.486, "b": 5.617, "c": 5.187}, "sites": [["Mg", "2a", 0, 0.1659, 0], ["Zn", "2a", 0, 0.8307, 0.4997], ["Zn", "4b", 0.2499, 0.3342, 0.5], ["O", "2a", 0, 0.1657, 0.6195], ["O", "2a", 0, 0.8339, 0.1175], ["O", "4b", 0.2487, 0.3326, 0.1178]], "relaxed_in": "r²SCAN", "starting_structure": "a calculated one from the Alexandria database"}, "ground_state": {"method": "r²SCAN", "program": "dft", "energy_above_hull_meV_per_atom": 24, "magnetic_order": "none"}, "notes_on_the_results": {"notes": ["Where the asymmetry is near 1, Vzz's sign and axis say little."]}, "run_times": {"this_property": ["r²SCAN single point with electric field gradients (16 atoms, 200 k-points): 22 s on 4 vCPUs (AMD EPYC)."]}}